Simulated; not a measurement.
{"material": "Os(0001) on HfSiO₄(100) (zircon structure)", "family": "metal films on oxides and halides", "design": {"metal": "Os(0001)", "substrate": "HfSiO4(100)"}, "interface": "Os(0001) on HfSiO₄(100) (zircon structure)", "metal_structure": "hcp", "model": "A clean film on a clean face, at 0 K. It is strained to a common cell with at least six of its atoms to a layer, and never to a smaller one or a multiple of that, even where the two lattices match, so it usually meets the face at many different sites. The work of adhesion is the work to part them, or twice the metal's surface energy if that is less. The contact angle follows from it by the Young–Dupré equation.", "method": "r²SCAN+rVV10 with PAW at 450 eV, in the DFT code. The learned potential PET-MAD searched for the face's reconstruction and the film's placing, and DFT relaxed the lowest that it found, with the ceramic's lower half held and the film's outer layers rigid. There is no dipole correction. Each material's crystal and surface energy, and an insulator's band edges, were calculated once beforehand, and aren't among this design's timed runs.", "check_against_measurements": {"summary": "The work of adhesion was compared with published wetting, mostly read at second hand (Harding 1970, Ogino 1973, Li 1992, Gladkikh 2015, and others). Nearly all is of liquid drops, whose works were divided by 0.78, the median ratio of the liquids' measured tensions to the calculated surface energies. On 46 pairs, changes were 0.73 J/m² off, against 0.84 for predicting none, but changes of substrate alone were no better than predicting none, and Fe, Co and Ni on silica came out about 1 J/m² too low. So the least change is supported only for a change of metal. A single contact angle, fitted to all pairs, does better, at 0.60. Pairs that reacted in the laboratory were left out, though some are allowed here, such as Ti on MgO. The angle was not scored, and the height and the barrier are unchecked. Three pairs that were found later, on Y₂O₃ and BaTiO₃, were missed by 0.4 to 0.6 J/m², and leave those figures nearly as they are. Only 16 of the listed crystals were compared, so the rest are unchecked, as are films of Sb, Bi and compounds.", "properties": {"work of adhesion": {"bar": "missed, with an error in a change of 0.73 J/m² where at most 0.45 was allowed, and 73% of signs right where 80% were needed", "least_change_taken_as_resolved": "0.8 J/m²"}}, "failed": {"a work of adhesion's change between two substrates": "an error in a change of 0.68 J/m², against a bar of 0.45 and 0.60 for predicting no change"}}, "warnings": ["To fit the cell, the film is strained by over 7% in one direction, far more than a thick film would hold. The work to part is that strained film's, while the metal's surface energy, which sets the contact angle and caps the work of adhesion, is the unstrained one."], "work_of_adhesion_J_per_m2": 1.24, "work_to_part_J_per_m2": 1.24, "work_to_part_before_sides_relax_J_per_m2": 1.7, "work_to_part_by_PET_MAD_J_per_m2": 0.7, "given_back_as_sides_relax_J_per_m2": {"film": 0.07, "ceramic": 0.4}, "contact_angle_degrees": 131, "metal_surface_energy_J_per_m2": 3.64, "ceramic_surface_energy_mean_of_both_faces_J_per_m2": 1.37, "first_layer_above_highest_ceramic_atom_angstrom": 2.02, "first_layer_to_nearest_ceramic_atom": {"Os–O": {"least_angstrom": 2.1, "mean_angstrom": 2.79, "film_atoms": 12, "film_atoms_near_the_least": 4, "near_means_within_angstrom": 0.35}, "Os–Hf": {"least_angstrom": 3.13, "mean_angstrom": 3.66, "film_atoms": 12, "film_atoms_near_the_least": 4, "near_means_within_angstrom": 0.35}, "Os–Si": {"least_angstrom": 3.32, "mean_angstrom": 3.7, "film_atoms": 12, "film_atoms_near_the_least": 7, "near_means_within_angstrom": 0.35}}, "in_the_top_angstrom_of_a_cell_of_the_bare_face": "2 O", "area_angstrom2": 78.3, "film_principal_strains": [0.0922, -0.0743], "angle_as_laid_between_film_shortest_in_plane_bond_and_face_shortest_repeat_degrees": 0.0, "k_mesh": [4, 2, 1], "electron_barrier_with_HSE06_edges_eV": 3.03, "ceramic_HSE06_gap_on_its_mesh_eV": 7.3, "barrier_range_over_the_middle_atoms_eV": 0.51, "barrier_definition": "The bulk's HSE06 conduction edge, lined up on the electrostatic potential at the slab's middle atoms, less the slab's r²SCAN+rVV10 Fermi level. The range is the span of those atoms' line-ups. That span is between single sites of a thin, relaxed slab, and isn't the mean's error. In 173 test designs the innermost atoms alone moved the mean by at most about 0.25 eV.", "bulk_HSE06_and_r2SCAN_edges_seconds_on_16_CPUs": 36, "structure_relaxed_by_PET_MAD": {"cell_angstrom": [[5.964, 0.0, 0.0], [0.0, 13.133, 0.0], [0.0, 0.0, 28.449]], "elements": ["O", "O", "O", "O", "Hf", "Hf", "Si", "Si", "O", "O", "O", "O", "Hf", "Hf", "Si", "Si", "O", "O", "O", "O", "O", "O", "O", "O", "O", "O", "O", "O", "Hf", "Hf", "Si", "Si", "O", "O", "O", "O", "Hf", "Hf", "Si", "Si", "O", "O", "O", "O", "O", "O", "O", "O", "O", "O", "O", "O", "Hf", "Hf", "O", "O", "Si", "Si", "O", "O", "Hf", "Hf", "Si", "Si", "O", "O", "O", "O", "O", "O", "O", "O", "Os", "Os", "Os", "Os", "Os", "Os", "Os", "Os", "Os", "Os", "Os", "Os", "Os", "Os", "Os", "Os", "Os", "Os", "Os", "Os", "Os", "Os", "Os", "Os", "Os", "Os", "Os", "Os", "Os", "Os", "Os", "Os", "Os", "Os", "Os", "Os", "Os", "Os", "Os", "Os", "Os", "Os", "Os", "Os", "Os", "Os", "Os", "Os"], "positions_angstrom": [[2.48, 1.641, 5.5], [2.48, 8.208, 5.5], [3.483, 4.925, 5.5], [3.483, 11.491, 5.5], [5.156, 4.925, 6.723], [5.156, 11.491, 6.723], [3.689, 1.642, 6.557], [3.689, 8.208, 6.557], [4.838, 2.825, 6.553], [4.838, 9.391, 6.553], [4.838, 0.458, 6.553], [4.838, 7.025, 6.553], [0.808, 1.642, 6.723], [0.808, 8.208, 6.723], [2.274, 4.925, 6.557], [2.274, 11.491, 6.557], [1.126, 6.108, 6.553], [1.126, 12.674, 6.553], [1.126, 3.742, 6.553], [1.126, 10.308, 6.553], [2.705, 1.642, 7.901], [2.705, 8.208, 7.901], [3.259, 4.925, 7.901], [3.259, 11.492, 7.901], [5.618, 4.925, 8.747], [5.618, 11.492, 8.747], [0.346, 1.642, 8.747], [0.346, 8.208, 8.747], [2.237, 1.642, 9.956], [2.237, 8.208, 9.956], [0.746, 4.925, 9.956], [0.746, 11.492, 9.956], [1.82, 6.139, 9.956], [1.82, 12.706, 9.956], [1.82, 3.711, 9.956], [1.82, 10.277, 9.956], [3.728, 4.925, 9.956], [3.728, 11.492, 9.956], [5.219, 1.642, 9.956], [5.219, 8.208, 9.956], [4.144, 2.856, 9.956], [4.144, 9.423, 9.956], [4.144, 0.427, 9.956], [4.144, 6.994, 9.956], [5.646, 4.921, 11.201], [5.644, 11.499, 11.195], [0.326, 1.644, 11.204], [0.32, 8.205, 11.184], [2.677, 1.642, 12.053], [2.632, 8.199, 12.022], [3.314, 4.903, 12.068], [3.304, 11.524, 12.038], [5.22, 4.941, 13.252], [5.218, 11.471, 13.233], [4.862, 2.858, 13.275], [4.79, 9.392, 13.233], [3.789, 1.639, 13.241], [3.67, 8.21, 13.265], [4.861, 0.42, 13.258], [4.783, 7.018, 13.256], [0.816, 1.641, 13.281], [0.686, 8.203, 13.206], [2.257, 4.971, 13.304], [2.242, 11.441, 13.264], [1.114, 6.133, 13.242], [1.193, 12.679, 13.35], [1.2, 3.733, 13.357], [1.103, 10.281, 13.222], [2.71, 1.628, 14.435], [2.466, 8.23, 14.369], [3.385, 5.134, 14.463], [3.39, 11.251, 14.392], [0.416, 1.661, 16.485], [3.152, 1.731, 16.483], [1.597, 3.926, 16.514], [0.231, 6.133, 16.46], [4.941, 3.825, 16.607], [3.307, 5.924, 16.554], [1.983, 8.305, 16.41], [0.188, 10.38, 16.568], [4.708, 8.228, 16.543], [3.423, 10.592, 16.423], [1.701, 12.554, 16.662], [4.987, 12.703, 16.517], [1.843, 1.034, 18.646], [4.738, 1.144, 18.608], [3.188, 3.306, 18.597], [1.666, 5.458, 18.609], [0.416, 3.219, 18.656], [4.887, 5.469, 18.621], [3.213, 7.578, 18.596], [1.942, 9.877, 18.55], [0.413, 7.72, 18.578], [4.664, 9.778, 18.62], [3.445, 12.029, 18.613], [0.202, 11.992, 18.664], [0.311, 1.753, 20.793], [3.293, 1.753, 20.793], [1.802, 3.942, 20.793], [0.311, 6.131, 20.793], [4.784, 3.942, 20.793], [3.293, 6.131, 20.793], [1.802, 8.32, 20.793], [0.311, 10.509, 20.793], [4.784, 8.32, 20.793], [3.293, 10.509, 20.793], [1.802, 12.697, 20.793], [4.784, 12.697, 20.793], [1.802, 1.024, 22.949], [4.784, 1.024, 22.949], [3.293, 3.212, 22.949], [1.802, 5.401, 22.949], [0.311, 3.212, 22.949], [4.784, 5.401, 22.949], [3.293, 7.59, 22.949], [1.802, 9.779, 22.949], [0.311, 7.59, 22.949], [4.784, 9.779, 22.949], [3.293, 11.968, 22.949], [0.311, 11.968, 22.949]]}, "structure_relaxed_by_DFT": {"cell_angstrom": [[5.964, 0.0, 0.0], [0.0, 13.133, 0.0], [0.0, 0.0, 28.449]], "elements": ["O", "O", "O", "O", "Hf", "Hf", "Si", "Si", "O", "O", "O", "O", "Hf", "Hf", "Si", "Si", "O", "O", "O", "O", "O", "O", "O", "O", "O", "O", "O", "O", "Hf", "Hf", "Si", "Si", "O", "O", "O", "O", "Hf", "Hf", "Si", "Si", "O", "O", "O", "O", "O", "O", "O", "O", "O", "O", "O", "O", "Hf", "Hf", "O", "O", "Si", "Si", "O", "O", "Hf", "Hf", "Si", "Si", "O", "O", "O", "O", "O", "O", "O", "O", "Os", "Os", "Os", "Os", "Os", "Os", "Os", "Os", "Os", "Os", "Os", "Os", "Os", "Os", "Os", "Os", "Os", "Os", "Os", "Os", "Os", "Os", "Os", "Os", "Os", "Os", "Os", "Os", "Os", "Os", "Os", "Os", "Os", "Os", "Os", "Os", "Os", "Os", "Os", "Os", "Os", "Os", "Os", "Os", "Os", "Os", "Os", "Os"], "positions_angstrom": [[2.48, 1.641, 5.5], [2.48, 8.208, 5.5], [3.483, 4.925, 5.5], [3.483, 11.491, 5.5], [5.156, 4.925, 6.723], [5.156, 11.491, 6.723], [3.689, 1.642, 6.557], [3.689, 8.208, 6.557], [4.838, 2.825, 6.553], [4.838, 9.391, 6.553], [4.838, 0.458, 6.553], [4.838, 7.025, 6.553], [0.808, 1.642, 6.723], [0.808, 8.208, 6.723], [2.274, 4.925, 6.557], [2.274, 11.491, 6.557], [1.126, 6.108, 6.553], [1.126, 12.674, 6.553], [1.126, 3.742, 6.553], [1.126, 10.308, 6.553], [2.705, 1.642, 7.901], [2.705, 8.208, 7.901], [3.259, 4.925, 7.901], [3.259, 11.492, 7.901], [5.618, 4.925, 8.747], [5.618, 11.492, 8.747], [0.346, 1.642, 8.747], [0.346, 8.208, 8.747], [2.237, 1.642, 9.956], [2.237, 8.208, 9.956], [0.746, 4.925, 9.956], [0.746, 11.492, 9.956], [1.82, 6.139, 9.956], [1.82, 12.706, 9.956], [1.82, 3.711, 9.956], [1.82, 10.277, 9.956], [3.728, 4.925, 9.956], [3.728, 11.492, 9.956], [5.219, 1.642, 9.956], [5.219, 8.208, 9.956], [4.144, 2.856, 9.956], [4.144, 9.423, 9.956], [4.144, 0.427, 9.956], [4.144, 6.994, 9.956], [5.637, 4.921, 11.178], [5.635, 11.498, 11.175], [0.336, 1.642, 11.184], [0.332, 8.202, 11.161], [2.687, 1.64, 12.024], [2.636, 8.2, 11.994], [3.321, 4.908, 12.034], [3.312, 11.515, 12.01], [5.226, 4.941, 13.241], [5.218, 11.465, 13.236], [4.866, 2.868, 13.231], [4.787, 9.393, 13.187], [3.807, 1.637, 13.204], [3.676, 8.205, 13.236], [4.865, 0.407, 13.228], [4.781, 7.009, 13.208], [0.826, 1.638, 13.318], [0.69, 8.204, 13.197], [2.253, 4.973, 13.257], [2.236, 11.432, 13.223], [1.117, 6.138, 13.185], [1.208, 12.68, 13.316], [1.213, 3.728, 13.31], [1.103, 10.27, 13.156], [2.746, 1.626, 14.414], [2.474, 8.22, 14.342], [3.368, 5.137, 14.432], [3.362, 11.229, 14.37], [0.364, 1.684, 16.414], [3.177, 1.73, 16.462], [1.622, 3.916, 16.468], [0.244, 6.16, 16.412], [4.938, 3.873, 16.508], [3.286, 5.943, 16.478], [1.979, 8.302, 16.378], [0.202, 10.388, 16.471], [4.701, 8.255, 16.479], [3.35, 10.595, 16.398], [1.674, 12.612, 16.542], [4.969, 12.684, 16.454], [1.768, 1.036, 18.546], [4.783, 1.115, 18.527], [3.226, 3.285, 18.526], [1.698, 5.455, 18.536], [0.375, 3.226, 18.545], [4.858, 5.463, 18.522], [3.234, 7.573, 18.517], [1.891, 9.853, 18.496], [0.361, 7.703, 18.499], [4.667, 9.784, 18.531], [3.374, 12.034, 18.527], [0.214, 11.962, 18.538], [0.304, 1.744, 20.671], [3.286, 1.744, 20.671], [1.795, 3.933, 20.671], [0.304, 6.121, 20.671], [4.777, 3.933, 20.671], [3.286, 6.121, 20.671], [1.795, 8.31, 20.671], [0.304, 10.499, 20.671], [4.777, 8.31, 20.671], [3.286, 10.499, 20.671], [1.795, 12.688, 20.671], [4.777, 12.688, 20.671], [1.795, 1.014, 22.827], [4.777, 1.014, 22.827], [3.286, 3.203, 22.827], [1.795, 5.392, 22.827], [0.304, 3.203, 22.827], [4.777, 5.392, 22.827], [3.286, 7.581, 22.827], [1.795, 9.77, 22.827], [0.304, 7.581, 22.827], [4.777, 9.77, 22.827], [3.286, 11.958, 22.827], [0.304, 11.958, 22.827]]}, "run_times": ["search of a film's placings with PET-MAD (120 atoms): 137 s on 16 vCPUs (AMD EPYC).", "r²SCAN+rVV10 relaxation of a slab, 5 runs (48 to 120 atoms): 51 to 374 s each on 16 vCPUs (AMD EPYC).", "r²SCAN+rVV10 levels of a slab (120 atoms): 99 s on 16 vCPUs (Intel Xeon)."]}